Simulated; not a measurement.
{"formula": "Ca2CrN3", "space_group": "C2/c", "property": "band gap and magnetic moments under pressure", "method": {"name": "r²SCAN, from cells of slightly less and more volume with the shape and atoms relaxed, at 0 K", "program": "dft", "known_error": "In our tests of r²SCAN on nine mostly stiff crystals without moments, the gap's dE/d ln V was on average 1.0 eV from the measured one and its dE/dP 7 meV per GPa, though a soft crystal's error per GPa can be many times that, and those tests say nothing of a magnet's slopes."}, "notes": ["The remaining notes are on the crystal's structure and ground state.", "r²SCAN can choose the wrong magnetic order, or give one to a crystal that really has none."], "caution": "Some of these results are doubtful; see the notes after them.", "values": {"gap_slope_with_pressure_meV_per_GPa": -10.0, "gap_slope_with_log_volume_eV": 0.97, "least_direct_gap_slope_with_log_volume_eV": 1.08, "log_moment_slope_with_log_volume": 0.63, "hydrostatic_bulk_modulus_GPa": 96.8}, "structure": {"cell": {"a": 5.461, "b": 10.364, "c": 11.531, "beta": 91.29}, "sites": [["Ca", "8f", 0.2321, 0.1106, 0.4217], ["Ca", "8f", 0.2383, 0.2007, 0.854], ["Cr", "8f", 0.2388, 0.4988, 0.3383], ["N", "4e", 0, 0.0122, 0.25], ["N", "4e", 0, 0.5735, 0.25], ["N", "8f", 0.1995, 0.3355, 0.3679], ["N", "8f", 0.2226, 0.0936, 0.0389]], "relaxed_in": "r²SCAN", "starting_structure": "a guess, made by putting other elements into another crystal's structure, and relaxing or resizing it with learned potentials"}, "ground_state": {"method": "r²SCAN", "program": "dft", "energy_above_hull_meV_per_atom": 39, "band_gap_eV": 0.08, "magnetic_order": "antiferromagnetic"}, "notes_on_the_results": {"notes": ["With 1% less and more volume (steps of 0.01 in ln V), and the shape and atoms relaxed, in the same magnetic order, the pressure changes by +0.99 and −0.94 GPa, which is a bulk modulus of 96.8 GPa. Each 1% of volume changes a by 0.42%, b by 0.34% and c by 0.24%, and the angles too.", "The r²SCAN gap changes by −10 meV when squeezed and by +10 meV when stretched, so dE/d ln V is 0.97 eV and dE/dP is −10.0 meV per GPa.", "The least direct gap changes by −11 meV when squeezed and by +11 meV when stretched, so its dE/d ln V is 1.08 eV and its dE/dP is −11.1 meV per GPa.", "The integral of the spin density's size, which is 0.16 μB per atom, changes by −0.66% when squeezed and by +0.59% when stretched, so d ln m/d ln V is 0.63.", "A slope of under 1 eV in the volume is within the method's error, so even its sign is unsure.", "The remaining notes are on the crystal's structure and ground state.", "The crystal lies 39 meV per atom above another structure of this formula, a measured one (COD 7012864) in space group P-1.", "Calculated moments can open a gap as narrow as this crystal's in one that is really a metal, as r²SCAN's do in TaSe₂, though a real gap may also be wider."]}, "run_times": {"this_property": ["r²SCAN relaxation in a fixed cell, 9 runs (48 atoms, 144 k-points, spin-polarised): from 2.0 min (2 steps) to 5.8 min (7 steps) on 16 vCPUs, summing to 33 min.", "r²SCAN single point with band energies, 3 runs (48 atoms, 144 k-points, bands at 195 k-points, spin-polarised): 3.8 to 6.0 min each on 16 vCPUs (Intel Xeon), summing to 15 min.", "Together these used 13 vCPU-hours."]}}